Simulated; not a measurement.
{"formula": "La2SbP", "space_group": "R-3m", "property": "plasma frequency and Fermi velocity", "method": {"name": "r²SCAN+rVV10", "program": "Our DFT code and BoltzTraP2 26.3.1", "known_error": "In our tests on 28 metals, its plasma frequencies missed the measured ones by 13% in the median and were mostly too high, most of all in the magnets Fe and FeSn, at 1.7 and 2.6 times the measured."}, "notes": ["BoltzTraP2 interpolated the bands from 1248 irreducible k-points. The sums over the Fermi surface are at 300 K, without spin–orbit coupling. The plasma frequency is Drude's, unscreened. All electrons are taken to have one mean free path λ, which isn't calculated. Correlations that make electrons heavier are left out."], "caution": "Some of these results are doubtful; see the notes after them.", "values": {"plasma_frequency_eV": 1.12, "rms_fermi_velocity_1e5_m_per_s": 4.3, "resistivity_times_mean_free_path_1e-16_ohm_m2": 176, "lowest_plasma_frequency_eV": 1.02, "highest_plasma_frequency_eV": 1.16, "resistivity_times_mean_free_path_along_best_axis_1e-16_ohm_m2": 165, "resistivity_times_mean_free_path_along_worst_axis_1e-16_ohm_m2": 203}, "structure": {"cell": {"a": 4.428, "c": 21.939}, "sites": [["La", "6c", 0, 0, 0.2433], ["Sb", "3a", 0, 0, 0], ["P", "3b", 0, 0, 0.5]], "relaxed_in": "r²SCAN+rVV10", "starting_structure": "a calculated one from the Alexandria database"}, "ground_state": {"method": "r²SCAN+rVV10", "program": "our DFT code", "energy_above_hull_meV_per_atom": 30, "magnetic_order": "none"}, "repeats": [{"of": "a sum over the Fermi surface", "report": ["Fermi surface at 300 K, on the structure that our DFT code relaxed, by BoltzTraP2 on VASP's bands in r²SCAN+rVV10 without spin–orbit coupling.", "The plasma frequency is 1.16 eV in the ab plane and 1.02 along c, with a root mean square of 1.11. The root-mean-square velocity is 4.30 × 10⁵ m/s. On its own k-mesh and at 300 K, this sum has 0.080 states per eV and atom at the Fermi level.", "With one mean free path for all electrons, the resistivity times that path is 165 × 10⁻¹⁶ Ω m² in the ab plane and 203 along c, with a harmonic mean of 176.", "Each run chooses its own uniform k-mesh, which here has 13,500 points, so part of any difference from another run may be the mesh's."], "run_times": {"this_calculation": ["BoltzTraP2, band interpolation and Boltzmann transport, 4 runs (4 atoms, 4 bands): from 3 s (88 irreducible k-points) to 11 s (1,248 irreducible k-points) on 4 vCPUs (AMD EPYC), summing to 23 s."]}}], "notes_on_the_results": {"notes": ["The plasma frequency is 1.16 eV in the ab plane and 1.02 along c, with a root mean square of 1.12. On their own k-mesh, these sums have 0.080 states per eV and atom at the Fermi level.", "The resistivity times λ is 165 × 10⁻¹⁶ Ω m² in the ab plane and 203 along c, with a harmonic mean of 176.", "In this method it has few carriers, whose number rests on a slight overlap of the bands, so these figures are only rough."]}, "run_times": {"this_property": ["Our DFT code, r²SCAN+rVV10 single point with band energies, 2 runs (4 atoms, 392 k-points): 9 s (bands at 88 k-points) and 12 s (bands at 169 k-points) on 4 vCPUs (AMD EPYC).", "Our DFT code, r²SCAN+rVV10 single point with band energies, 5 runs (4 atoms, 392 k-points): from 6 s (bands at 512 k-points) to 9 s (bands at 320 k-points) on 16 vCPUs (AMD EPYC), summing to 36 s.", "BoltzTraP2, band interpolation and Boltzmann transport, 4 runs (4 atoms, 4 bands): from 4 s (88 irreducible k-points) to 12 s (1,248 irreducible k-points) on 4 vCPUs (AMD EPYC), summing to 25 s.", "Together these used 13 vCPU-minutes."]}}